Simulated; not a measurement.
{"property": "binding energies and charge levels of a defect pair", "host": "wurtzite GaN", "formula": "GaN", "space_group": "P6_3mc", "defect": "C on a site of Ga next to an interstitial H", "symbol": "C_Ga–H_i", "method": "The defects' values and the gaps are calculated by DFT, and not measured. The main ones are the hybrid HSE06's, with r²SCAN's beside them where those were obtained. The program is the DFT code, a plane-wave PAW code, at 420 eV, with one mean-value k-point in each supercell. In every functional the cell is held at r²SCAN's lattice, and the host's sites and the distances between them are r²SCAN's. At each charge r²SCAN relaxed many starts in the small cell (sites, bonds made or broken, spins and random moves), and the best of those in the main cell. HSE06 then relaxed the best few at the charges that might be stable, with further starts where a carrier might settle on one atom. Charged cells have Kumagai and Oba's correction (Phys. Rev. B 89, 195205), by our own code, with the static permittivity. Band edges are the perfect crystal's in the same functional, a hybrid's from a coarse mesh plus r²SCAN's change to a fine one, and they aren't shifted to the measured gap. As a check of the size, r²SCAN's lowest structures were relaxed again in the large cell. There is no spin–orbit coupling, dispersion term or vibrational energy. Each run's spin is collinear and fixed. Open shells with no net spin were tried only on dangling bonds in a covalent crystal, or where some moments had turned over by themselves. Holes on separate anions were mostly tried only with parallel spins, so their net spin is undecided.", "known_error": "Against 60 measured levels of pairs, most of them in Si and none a deep one in an oxide, this method's HSE06 missed by 0.09 eV on average and by at most 0.42, so close levels or spins may be in the wrong order, and 14 of the 60 came out metastable or at or beyond a band's edge. Against 18 measured binding energies HSE06 missed by 0.21 eV on average and by at most 0.74, nearly always binding too strongly. Other functionals' values weren't checked against measurements. Levels in wide-gap oxides and nitrides are probably less sure, since they move with the share of exact exchange. The large cell moved about 95% of r²SCAN's levels and bindings by 0.09 eV or less, though it tends to move a layered host's further. Searching 61 defects again, with three times the random moves, found a lower state in HSE06 for 5 of them, by 0.2 to 0.5 eV, and at 7 of 183 stable charges.", "definitions": "The two parts are nearest neighbours of their kinds of site, and an interstitial lies beside its partner or on an atom beside it. A binding energy is the separate parts' energy less the pair's, so it's positive where they attract. At a fixed charge the parts share it in the cheapest way that their counted states allow, which may leave a hole (h⁺) or an electron (e⁻) to the crystal. At a given Fermi level each has its own stable charge, and electrons come and go at that level. A neutral defect is the lowest of its neutral state and its charged ones with their carriers given to the crystal, at the band's edge or self-trapped. Each charge has the lowest sites, shape and spin that were found for it, so a level may join states on unlike sites. Levels are thermodynamic. Stable charges, structures and unlabelled values are HSE06's. A level at or just beyond an edge is of a localised state, and may lie inside the real gap, above all where HSE06's is too narrow. Another functional's values are for the same charges, from its own valence band, and may lie outside its own gap. They're left out where no such state was obtained in it, or its lowest isn't counted. A state isn't counted if a carrier has over 30% of its weight spread on the far half of the atoms, so shallow, hydrogen-like levels are missing, and such a donor or acceptor shows as charged across the gap. Nor is one in which the host breaks down at an extreme charge, by joining its anions with more holes than the parts bring or by further atoms leaving their sites, though most that have a milder charge's shape do count, as do most pairs with v_O at +2. Such states weren't searched in full. A state's energy is its cell's less the perfect cell's, with its electrons exchanged at the valence band's top and no reservoir for its atoms. Its nearest atoms are in Å from its middle. An atom's moment is the spin in its share of the cell, which can be a neighbour's dangling bond's. A small v is a vacancy.", "notes_with_values_in_HSE06_unless_they_name_another_method": [], "band_gap_eV": {"HSE06": 3.2, "r2SCAN": 2.35}, "binding_energies": {"at_fixed_charge": [{"reaction": "C_Ga(+1) + H_i(+1) → C_Ga–H_i(+2)", "binding_eV": {"HSE06": 1.69, "r2SCAN": 1.7, "r2SCAN_in_the_large_cell": 1.71}}, {"reaction": "C_Ga(+1) + H_i(-1) → C_Ga–H_i(0)", "binding_eV": {"HSE06": 2.93, "r2SCAN": 2.86, "r2SCAN_in_the_large_cell": 2.86}}], "by_fermi_level_in_HSE06": [{"fermi_level": "the valence band's top", "reaction": "C_Ga(+2) + H_i(+1) + e⁻ → C_Ga–H_i(+2)", "binding_eV": {"HSE06": 1.53}}, {"fermi_level": "mid-gap", "reaction": "C_Ga(+1) + H_i(+1) → C_Ga–H_i(+2)", "binding_eV": {"HSE06": 1.69}}, {"fermi_level": "the conduction band's bottom", "reaction": "C_Ga(+1) + H_i(-1) → C_Ga–H_i(0)", "binding_eV": {"HSE06": 2.93}}], "between_neutral_defects_in_HSE06": {"binding_eV": {"HSE06": 3.67}, "with_their_carriers_in_the_crystal": ["C_Ga(+1)", "H_i(+1)"]}}, "stable_charges_in_HSE06": [2, 0], "charge_transition_levels": [{"transition": "(+2/0)", "above_valence_band_eV": {"HSE06": 2.21, "r2SCAN": 1.64, "r2SCAN_in_the_large_cell": 1.64}, "below_conduction_band_in_HSE06_eV": 0.99}], "levels_of_metastable_charges_between": [{"transition": "(+2/+1)", "above_valence_band_eV": {"HSE06": 2.25, "r2SCAN": 1.62, "r2SCAN_in_the_large_cell": 1.63}, "below_conduction_band_in_HSE06_eV": 0.94}, {"transition": "(+1/0)", "above_valence_band_eV": {"HSE06": 2.16, "r2SCAN": 1.66, "r2SCAN_in_the_large_cell": 1.66}, "below_conduction_band_in_HSE06_eV": 1.03}], "parts_alone": {"C_Ga": {"stable_charges_in_HSE06": [2, 1], "charge_transition_levels": [{"transition": "(+2/+1)", "above_valence_band_eV": {"HSE06": 0.16, "r2SCAN": -0.27, "r2SCAN_in_the_large_cell": -0.27}, "below_conduction_band_in_HSE06_eV": 3.04}]}, "H_i": {"stable_charges_in_HSE06": [1, -1], "charge_transition_levels": [{"transition": "(+1/-1)", "above_valence_band_eV": {"HSE06": 2.83, "r2SCAN": 2.22, "r2SCAN_in_the_large_cell": 2.22}, "below_conduction_band_in_HSE06_eV": 0.37}], "levels_of_metastable_charges_between": [{"transition": "(0/-1)", "above_valence_band_eV": {"HSE06": 2.01, "r2SCAN": 1.48}, "below_conduction_band_in_HSE06_eV": 1.18}]}}, "states": [{"method": "HSE06", "charge": 3, "stable_for_fermi_levels_eV": null, "net_spin_μB": 1, "structure": "One H lies between the sites, with 1 N at 1.01 Å. One C lies between the sites, with 2 N at 1.23 Å. A 4-fold site of Ga is empty, 1.11 Å from the H and 1.09 Å from the C. Those two atoms are 2.02 Å apart. Its largest moments, in μB, are 0.83 on N.", "energy_eV": {"HSE06": 3518.193}, "of_which_Kumagai_Oba_correction_eV": 1.212}, {"method": "HSE06", "charge": 2, "stable_for_fermi_levels_eV": [0.0, 2.21], "net_spin_μB": 0, "structure": "One C lies 0.69 Å from a 4-fold site of Ga, with 3 N at 1.37 to 1.42 Å. One H lies between the sites, with 1 N at 1.01 Å. Those two atoms are 1.88 Å apart. Of the host's other atoms, these have drawn apart: Ga–N from 1.95 to 2.56 Å.", "energy_eV": {"HSE06": 3517.109}, "of_which_Kumagai_Oba_correction_eV": 0.488, "nearest_atoms": ["C -0.77 0.45 0.28", "H 0.77 -0.45 -0.28", "N 1.59 -0.92 -0.63", "N -0.48 0.29 1.60", "N -0.36 1.63 -0.39", "N -1.59 -0.50 -0.39", "Ga 1.45 -2.71 0.07", "Ga 3.07 0.11 0.07", "Ga 1.45 -0.84 -2.57", "Ga -3.47 0.20 0.13", "Ga -1.91 2.92 0.13"], "next_state_found": {"method": "HSE06", "higher_by_eV": {"HSE06": 0.17}, "net_spin_μB": 0, "structure": "One C lies 0.60 Å from a 4-fold site of Ga, with 3 N at 1.41 Å and 1 H at 1.82 Å. One H lies between the sites, with 1 N at 1.00 Å. Those two atoms are 1.82 Å apart."}}, {"method": "HSE06", "charge": 1, "stable_for_fermi_levels_eV": null, "net_spin_μB": 1, "structure": "One C lies 0.52 Å from a 4-fold site of Ga, with 3 N at 1.48 Å and 1 H at 1.69 Å. One H lies between the sites, with 1 N at 1.03 Å. Those two atoms are 1.69 Å apart. Its largest moments, in μB, are 0.50 on C.", "energy_eV": {"HSE06": 3519.361}, "of_which_Kumagai_Oba_correction_eV": 0.089}, {"method": "HSE06", "charge": 0, "stable_for_fermi_levels_eV": [2.21, 3.2], "net_spin_μB": 0, "structure": "One C lies 0.33 Å from a 4-fold site of Ga, with 1 H at 1.08 Å and 3 N at 1.54 to 1.55 Å. One H lies between the sites, with 1 C at 1.08 Å and 1 N at 1.70 Å. Those two atoms are 1.08 Å apart.", "energy_eV": {"HSE06": 3521.526}, "of_which_Kumagai_Oba_correction_eV": 0, "nearest_atoms": ["C 0.00 0.00 -0.54", "H 0.00 0.00 0.54", "N -1.29 -0.75 -0.92", "N 1.30 -0.75 -0.91", "N 0.00 1.50 -0.91", "N 0.00 0.00 2.24", "Ga -1.59 -0.91 2.48", "Ga 0.00 1.84 2.48", "Ga 1.59 -0.92 2.48"], "next_state_found": {"method": "HSE06", "higher_by_eV": {"HSE06": 0.02}, "net_spin_μB": 0, "structure": "One C lies 0.36 Å from a 4-fold site of Ga, with 1 H at 1.08 Å and 3 N at 1.54 to 1.56 Å. One H lies between the sites, with 1 C at 1.08 Å and 1 N at 1.67 Å. Those two atoms are 1.08 Å apart."}}, {"method": "HSE06", "charge": -1, "stable_for_fermi_levels_eV": null, "net_spin_μB": 1, "structure": "One C lies 0.62 Å from a 4-fold site of Ga, with 1 H at 1.06 Å and 2 N at 1.46 to 1.47 Å. One H lies between the sites, with 1 C at 1.06 Å and 4 N at 1.96 to 2.24 Å. Those two atoms are 1.06 Å apart. Its largest moments, in μB, are 0.61 on C.", "energy_eV": {"HSE06": 3525.589}, "of_which_Kumagai_Oba_correction_eV": 0.238}], "search": {"charges_tried": [-2, -1, 0, 1, 2, 3, 4], "r2SCAN_relaxations_in_the_small_cell": 454, "r2SCAN_relaxations_in_the_main_cell": 45, "HSE06_relaxations": 12}, "host_crystal": {"lattice": "relaxed in r²SCAN", "primitive_cell_Å": ["3.1830 0.0000 0.0000", "-1.5915 2.7566 0.0000", "0.0000 0.0000 5.1833"], "atoms_Å": ["Ga 0.0000 1.8377 0.0001", "Ga 1.5915 0.9189 2.5917", "N 0.0000 1.8377 1.9530", "N 1.5915 0.9189 4.5447"], "static_permittivity_in_r2SCAN_xx_yy_zz": [9.6, 9.6, 10.6], "supercells": {"small": {"atoms": 72, "nearest_image_Å": 9.9}, "main": {"atoms": 156, "nearest_image_Å": 12.6, "matrix": [[3, -1, 1], [-2, -3, 2], [1, -2, -2]], "k_point": [0.23, 0.27, 0.25]}, "large": {"atoms": 312, "nearest_image_Å": 16.4}}}, "run_times": ["search of many r²SCAN relaxations, four at a time, in the small cell, 11 runs (72 to 73 atoms): 832 to 1,591 s each on 16 vCPUs (AMD EPYC).", "r²SCAN relaxation, in the main cell, 46 runs: 49 to 280 s each on 8 vCPUs (AMD EPYC, Intel Xeon).", "HSE06 band edges, in the primitive cell (4 atoms): 11 s on 32 vCPUs (AMD EPYC).", "r²SCAN band edges, in the primitive cell, 2 runs (4 atoms): 6 to 9 s each on 32 vCPUs (AMD EPYC).", "HSE06 relaxation, in the main cell, 13 runs: 6 to 17 s each on one H100.", "r²SCAN relaxation, in the large cell: 58 s on 32 vCPUs (AMD EPYC).", "r²SCAN relaxation, in the large cell, 2 runs: 6 to 9 s each on one H100.", "r²SCAN relaxation, in the large cell: 213 s on 16 vCPUs (AMD EPYC)."]}